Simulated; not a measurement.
{"formula": "Ba20As11", "space_group": "P-1", "property": "Bader charges", "method": {"name": "r²SCAN+rVV10, with Bader's analysis of the density", "program": "our DFT code", "known_error": "In our tests on over 100 crystals, our DFT code's and VASP's mean charges of an element differed by 0.01 e in the median, and by about 0.3 e at most, in perchlorates, where our DFT code's match a calculation with all the electrons."}, "notes": ["Sites are numbered by element in the order of the structure's list, and are given only where an element's atoms differ by 0.05 e or more.", "A Bader charge is not an oxidation state: in a salt it's usually smaller, and in an alloy it also counts how the atoms share the space.", "Our own script averages the atoms' charges, and gives any maximum of the density on a bond between two like atoms of a non-metal or metalloid to those atoms.", "Electrons between the atoms, as in an electride, count as an atom's unless the density has a maximum there."], "caution": "The crystal's structure or ground state is in some doubt; see the notes after the results.", "structure": {"cell": {"a": 9.553, "b": 9.602, "c": 14.463, "alpha": 84.17, "beta": 89.75, "gamma": 80.12}, "sites": [["Ba", "2i", 0.0399, 0.8379, 0.7981], ["Ba", "2i", 0.0368, 0.5626, 0.3684], ["Ba", "2i", 0.1344, 0.3534, 0.9525], ["Ba", "2i", 0.1398, 0.0598, 0.5673], ["Ba", "2i", 0.193, 0.7675, 0.1533], ["Ba", "2i", 0.3017, 0.2013, 0.3361], ["Ba", "2i", 0.3297, 0.9727, 0.9271], ["Ba", "2i", 0.3578, 0.6693, 0.5402], ["Ba", "2i", 0.4547, 0.1931, 0.7047], ["Ba", "2i", 0.4793, 0.409, 0.1285], ["As", "1a", 0, 0, 0], ["As", "2i", 0.1264, 0.4335, 0.1705], ["As", "2i", 0.1937, 0.8912, 0.3607], ["As", "2i", 0.2765, 0.3589, 0.5266], ["As", "2i", 0.3667, 0.8587, 0.7206], ["As", "2i", 0.4735, 0.261, 0.9238]], "relaxed_in": "r²SCAN+rVV10", "starting_structure": "a calculated one from the Open Quantum Materials Database"}, "values": {"mean_charges_e": {"Ba": 1.13, "As": -2.02}, "charges_of_unlike_sites_e": {"Ba1": 1.07, "Ba2": 1.15, "Ba3": 0.98, "Ba4": 1.1, "Ba5": 1.14, "Ba6": 1.18, "Ba7": 1.15, "Ba8": 1.21, "Ba9": 1.17, "Ba10": 1.15, "As1": -2.05, "As2": -2.02, "As3": -2.06, "As4": -2.02, "As5": -2.0, "As6": -2.0}, "mean_basin_volumes_Å3": {"Ba": 35.9, "As": 52.0}, "electrons_outside_the_atoms_per_formula_unit": 0.33}, "ground_state": {"method": "r²SCAN+rVV10", "program": "our DFT code", "energy_above_hull_meV_per_atom": 54, "magnetic_order": "ferromagnetic", "kind_of_order_is_decided_in_this_method": false}, "notes_on_the_results": {"notes": ["The density has maxima away from the nuclei, whose 0.33 electrons per formula unit belong to no atom.", "The remaining notes are on the crystal's structure and ground state.", "The magnetic order is undecided, since the lowest states are too close to rank with confidence. DFT often gives a metal weak moments that the real one lacks, so this one's may not be real."]}, "run_times": {"this_property": ["Our DFT code, r²SCAN+rVV10 single point with Bader charges (31 atoms, 80 k-points, spin-polarised): 14 min on 16 vCPUs (Intel Xeon)."]}}